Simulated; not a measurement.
{"formula": "KSn2Br5", "space_group": "I4/mcm", "property": "surface energy and band edges", "of": {"face": "(1 0 1)", "termination": "half a plane of Br, with Br at 0.16 Å and Sn at 1.25 Å beneath it as cut"}, "method": {"name": "r²SCAN+rVV10 on a slab, with HSE06 for the band edges that are marked so", "program": "dft", "known_error": "In our tests on ten faces, ionisation energies were on average 0.4 eV off in HSE06 and 0.8 in r²SCAN, and up to 1.1 and 1.7 too low (MgO), and seven faces' affinities 0.3 and 0.4 eV off on average, and up to 0.9 and 1.2; the surface energy is untested."}, "notes": ["The cut leaves half of one plane on each side, and a face that ends in a whole plane can have very different values.", "The cut breaks 7.3 K–Br (3.49 to 3.59 Å) and 2.9 Sn–Br (3.06 Å) bonds per nm², besides 5.8 Sn–Br (3.43 Å) contacts, for the two new faces together.", "The slab is bare and stoichiometric. A learned potential (PET-OMat) chose its cut and starting positions, from which r²SCAN+rVV10 relaxed it, with its middle held. A reconstruction may have been missed.", "The values leave out spin–orbit coupling.", "The remaining notes are on the crystal's structure and ground state.", "The gap of a halide in r²SCAN+rVV10 is typically 25 to 35% too narrow, by our tests."], "values": {"surface_energy_J_per_m2": 0.22, "ionisation_energy_eV": 6.37, "electron_affinity_eV": 3.87, "ionisation_energy_hse06_eV": 6.66, "electron_affinity_hse06_eV": 3.69, "gap_at_face_eV": 2.5, "tensile_surface_stress_averaged_over_directions_N_per_m": 0.1, "outer_atoms_move_out_from_slab_middle_A": {"Br": 0.07}}, "structure": {"cell": {"a": 8.284, "c": 14.345}, "sites": [["K", "4a", 0, 0, 0.25], ["Sn", "8h", 0.1746, 0.6746, 0], ["Br", "4c", 0, 0, 0], ["Br", "16l", 0.162, 0.662, 0.3609]], "relaxed_in": "r²SCAN+rVV10", "starting_structure": "a calculated one from the Materials Project", "slab": {"atoms": 96, "thickness_A": 21.5, "surface_cell": {"a": 9.26, "b": 14.93, "gamma": 97.1}}}, "ground_state": {"method": "r²SCAN+rVV10", "program": "dft", "energy_above_hull_meV_per_atom": 0, "magnetic_order": "none"}, "run_times": {"this_property": ["The learned potential PET-OMat, first guess at the structure, which DFT may not use (16 atoms): 9 s on 4 vCPUs (Intel Xeon).", "The learned potential PET-OMat, screening and relaxations of candidate slabs, 3 runs (at most 128 atoms): from 80 s (1 face) to 8.7 min (13 faces) on 16 vCPUs (Intel Xeon), summing to 11 min.", "r²SCAN+rVV10 relaxation in a fixed cell, 7 runs (cell with vacuum): from 23 s (48 atoms, 4 k-points, 4 steps) to 98 s (96 atoms, 2 k-points, 7 steps) on 16 vCPUs (Intel Xeon), summing to 6.6 min.", "r²SCAN+rVV10 single point, 11 runs: from 18 s (48 atoms, 9 k-points, cell with vacuum) to 80 s (96 atoms, 6 k-points, cell with vacuum) on 16 vCPUs (Intel Xeon), summing to 6.9 min.", "r²SCAN+rVV10 single point, 4 runs: from 13 s (16 atoms, 36 k-points) to 43 s (32 atoms, 4 k-points, cell with vacuum) on 4 vCPUs (Intel Xeon), summing to 1.9 min.", "r²SCAN+rVV10 single point with band energies, 4 runs (cell with vacuum): from 47 s (48 atoms, 9 k-points, bands at 11 k-points) to 4.0 min (96 atoms, 6 k-points, bands at 14 k-points) on 16 vCPUs (Intel Xeon), summing to 8.1 min.", "r²SCAN+rVV10 single point with band energies, 2 runs (16 atoms, bands at 1 k-point): 11 s (16 k-points) and 12 s (3×3×3 k-mesh) on 4 vCPUs (Intel Xeon).", "HSE06 single point with band energies (16 atoms, 3×3×3 k-mesh, bands at 2 k-points): 40 s on 16 vCPUs (Intel Xeon).", "HSE06 single point, 4 runs (cell with vacuum): from 63 s (32 atoms, 4 k-points) to 3.0 min (64 atoms, 2 k-points) on 16 vCPUs (Intel Xeon), summing to 7.8 min.", "r²SCAN+rVV10 relaxation in a fixed cell (64 atoms, 4 k-points, cell with vacuum, 7 steps): 5 s on one H100 GPU.", "Together these used 11 vCPU-hours and 5 s of an H100.", "These runs were for 4 cuts of its faces together."]}}